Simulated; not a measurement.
{"formula": "ZnMnO(PO4)", "space_group": "C2/c", "property": "relaxed structure and formation energy", "method": {"name": "r²SCAN+U (U = 1.7 eV on Mn)", "program": "dft", "known_error": "On oxides and halides with a U in our tests, it missed measured formation enthalpies by 0.03 eV per atom and volumes by 1% on average. Its competing phases and elements may have used one too. Put on one zero, their energies agreed within 0.13 meV per atom in nine of ten, but about one magnetic run in fifty ended in another state."}, "notes": ["A learned potential took the relaxation's first steps, and DFT finished it. No distortion of lower symmetry was looked for, except any that an order of spins or orbitals brings, so the crystal may be unstable against one.", "The hull is built from a list of measured and predicted phases of these elements, in the same method. Most of those were relaxed by a learned potential and then loosely by DFT, which in a few left the potential's cell as it was.", "The energies of the metals with a U, and of O₂, F₂ and Cl₂, each have a shift that is fitted to measured formation enthalpies.", "A label such as O1 counts that element's sites, in the structure's order.", "The formation energy is relative to hcp Zn, Mn's fitted energy, black P (measured enthalpies usually start from red P or else from white P, which lies higher) and O₂'s fitted energy.", "Our list of phases has no other structure of this formula, so none was compared.", "The relaxed crystal is itself among the listed phases, one from the Materials Project.", "Its gap is called direct or indirect in the zone of the magnetic cell, which is twice as large as the crystal's primitive cell and folds its bands.", "In our tests on oxides, the gap in r²SCAN with a U missed measured ones by 0.5 eV on average, and was about as often too wide as too narrow.", "r²SCAN+U can choose the wrong magnetic order, or give one to a crystal that really has none."], "caution": "Some of these results are doubtful; see the notes after them.", "values": {"formation_energy_eV_per_atom": -2.189, "energy_above_hull_meV_per_atom": 25, "band_gap_eV": 1.3, "gap_is_direct": true, "least_direct_gap_eV": 1.3, "density_g_per_cm3": 4.25, "volume_Å3_per_atom": 11.29, "magnetic_order": "antiferromagnetic", "kind_of_order_is_decided_in_this_method": true, "net_moment_μB_per_formula_unit": 0.0, "dimensions_of_bonding": 3, "is_polar": false, "nearest_neighbours_Å": {"P–O": 1.53, "Mn–O": 1.85, "Zn–O": 1.88}, "neighbours": {"Zn": "5 O (1 at 1.88, 2 at 2.03 and 2 at 2.21 Å)", "Mn": "6 O (2 at 1.85, 2 at 2.01 and 2 at 2.23 Å) [MnO₆ octahedron, uneven bonds, angles 79 to 101°]", "P": "4 O (2 at 1.53 and 2 at 1.56 Å)", "O1": "2 Mn at 1.85 Å and 1 Zn at 1.88 Å", "O2": "1 P at 1.53 Å, 1 Zn at 2.21 Å and 1 Mn at 2.23 Å", "O3": "1 P at 1.56 Å, 1 Mn at 2.01 Å and 1 Zn at 2.03 Å"}, "shortest_distances_of_other_pairs_Å": {"Zn–Mn": 3.1, "Mn–Mn": 3.42, "Zn–Zn": 3.77}, "lowest_mixture_of_other_formulas": [{"formula": "Zn2Mn(PO4)2", "space_group": "P2_1/c", "share_of_atoms": 0.609, "formation_energy_eV_per_atom": -2.301, "structure_is_by_analogy": true}, {"formula": "Zn2Mn3O8", "space_group": "Pmn2_1", "share_of_atoms": 0.203, "formation_energy_eV_per_atom": -1.84, "structure_is_by_analogy": true}, {"formula": "MnPO4", "space_group": "P2_1/c", "share_of_atoms": 0.188, "formation_energy_eV_per_atom": -2.34, "structure_is_by_analogy": true}], "energy_above_that_mixture_meV_per_atom": 25}, "structure": {"cell": {"a": 7.172, "b": 8.32, "c": 6.834, "beta": 117.61}, "sites": [["Zn", "4e", 0, 0.3109, 0.25], ["Mn", "4a", 0, 0, 0], ["P", "4e", 0, 0.6339, 0.25], ["O", "4e", 0, 0.0851, 0.25], ["O", "8f", 0.0171, 0.2617, 0.5751], ["O", "8f", 0.1847, 0.4898, 0.8542]], "relaxed_in": "r²SCAN+U (U = 1.7 eV on Mn)", "before_relaxation": {"source": "a calculated one from the Materials Project", "space_group": "C2/c", "cell": {"a": 7.388, "b": 8.297, "c": 6.981, "beta": 117.35}, "sites": [["Zn", "4e", 0, 0.3142, 0.25], ["Mn", "4a", 0, 0, 0], ["P", "4e", 0, 0.6386, 0.25], ["O", "4e", 0, 0.0854, 0.25], ["O", "8f", 0.0185, 0.2553, 0.5782], ["O", "8f", 0.1814, 0.4852, 0.8544]]}}, "notes_on_the_results": {"notes": ["Through its 5 O, Zn shares edges with 2 Mn and 1 P, and corners with 2 Mn and 2 P. Through its 6 O, Mn shares edges with 2 Zn, and corners with 2 Zn, 2 Mn (Mn–O–Mn 135°) and 4 P. Through its 4 O, P shares an edge with 1 Zn, and corners with 2 Zn and 4 Mn.", "Occupations of the d shells' natural orbitals, out of 1 for each spin, with U = 1.7 eV on Mn: Mn, majority 1.00, 0.99 × 2, 0.98, 0.44 and minority 0.24, 0.12, 0.11, 0.06, 0.04.", "The electrons with a U may settle in several states, and this is the lowest that a search found in this cell."]}, "run_times": {"relaxation_and_ground_state": ["r²SCAN+U single point, 10 runs (spin-polarised): from 13 s (16 atoms, 36 k-points, light settings) to 34 s (32 atoms, 21 k-points, light settings) on 4 vCPUs (AMD EPYC), summing to 3.3 min.", "r²SCAN+U single point, 8 runs (spin-polarised): from 7 s (32 atoms, 24 k-points, light settings) to 72 s (32 atoms, 144 k-points) on 16 vCPUs (AMD EPYC), summing to 2.9 min.", "r²SCAN+U search for the lowest filling of the orbitals, 2 runs (spin-polarised, light settings): 13 s (16 atoms, 18 k-points) and 19 s (32 atoms, 8 k-points) on 4 vCPUs (AMD EPYC).", "r²SCAN+U relaxation, 2 runs (spin-polarised): 23 s (16 atoms, 120 k-points, 8 steps) and 26 s (32 atoms, 30 k-points, 6 steps) on 16 vCPUs (AMD EPYC).", "r²SCAN+U single point with band energies, 2 runs (32 atoms, 144 k-points, spin-polarised): 28 s (bands at 19 k-points) and 43 s (bands at 74 k-points) on 16 vCPUs (AMD EPYC).", "Together these used 94 vCPU-minutes."]}}